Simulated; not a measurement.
{"fragment": "CH3CHI", "formula": "C2H4I", "covered_by": "I*, 5 in the cell, or 5.0 a nm²", "face": "Rh(111)", "about": "Part of a network of reactions for the thermal atomic layer deposition of Rh on itself. The slab was cut from the crystal at rev-vdW-DF2's lattice (a = 3.811 Å), and is 6.6 Å thick, with its lowest 50% of atoms held. In rev-vdW-DF2's tests of this slab with Cl, CO and an adatom, a finer k-mesh than the energies' moved an energy of adsorption by up to 0.01 eV (0.6%), a wider cell (where the site was the same) by 0.04 eV (2.1%), and more held layers by 0.06 eV (3.0%), where the percentages are of those energies' mean size. The clean slab has no moment in rev-vdW-DF2, but r²SCAN+rVV10 has a magnetic state that is 3 meV an atom lower, which isn't used.", "method": "Plane-wave PAW DFT in our DFT code. rev-vdW-DF2 made the structures and vibrations, from starts that learned potentials proposed, and r²SCAN+rVV10, optB88-vdW and RPBE are single points on those structures. optB88-vdW is close kin to rev-vdW-DF2, so their agreement shows little. RPBE has no dispersion, so it binds large fragments too weakly, to the slab and to each other. A star marks what is adsorbed. Energies are electronic, with no zero-point energy unless they say so. PET-MAD ran with D3 dispersion. The slab is Rh64, with its lowest 32 atoms held, in a cell of 1.01 nm² by 25 Å, with a dipole correction. Its k-mesh is 2×2 shifted for structures and 3×3 shifted for energies, which are extrapolated from a Gaussian smearing of 0.2 eV. Each energy had a search for lower electronic states. rev-vdW-DF2's also tested for a magnet, and the other methods have spin only where it found one. In a bond or a structure the slab's atoms are marked (s) and the layer's (l), and z is from the slab's highest atom under the layer alone. Atoms count as bonded within 1.22 times the sum of their covalent radii plus 0.1 Å, and hollows of different stacking aren't told apart. Wavenumbers are with the slab held still, so by the reduced mass the stretch of a bond to one of its atoms is too low, by up to about half where that atom is much the lighter. The layer is held still too, so the stretch of a heavy atom's bond to one of its light atoms can be several times too low. The layer's copies are spectators, and whatever the equation names is added to them. Every structure has that same count, which stay whole on the slab but are arranged anew, and its energy is taken against the layer alone, as its own search arranged it, which needn't be the lowest way. What is added can squeeze the spectators into the rest of a small cell, which can cost more than on a wide face at this coverage. Only a metal atom that is added, bare or in a complex, may bond to spectators, and not if one of its ligands is their like. Any other bond to one counts as another species, and so as another step. Whether such a layer would form, or last at a process's temperature, isn't tested here.", "the_layer_alone_in_rev-vdW-DF2": {"copies_by_their_bonds": {"I to 3 Rh": 4, "I to 2 Rh": 1}}, "known_errors": ["Against 9 binding energies of H, O and small molecules on Ru, Rh and Ir, derived from measurements, the mean absolute error was 0.33 eV (29% of the mean size) in rev-vdW-DF2, 0.49 (43%) in r²SCAN+rVV10, 0.33 (29%) in optB88-vdW and 0.29 (25%) in RPBE. In rev-vdW-DF2, all of them were too strong. RPBE's error is mostly that of NH₃ and two alkanes, which it binds too weakly or not at all. In rev-vdW-DF2, 7 differences between them of over 0.2 eV (0.61 on average) were 25% off, and 100% had the right sign. So rev-vdW-DF2 missed our pass mark (0.2 eV and 25%, with differences under 50% off and 85% right in sign). Trends between faces are barely tested. No measured case had a halogen, a precursor or a large ligand, or was on Mo or a compound.", "That check is of clean faces. Among spectators only two values were checked, water's binding among O on Ru and CO's barrier to burning among O on Rh (with 0.44 of a layer, against the measured 0.5), and the mean absolute error was 0.18 eV (20% of the mean size) in rev-vdW-DF2, 0.33 (37%) in r²SCAN+rVV10, 0.18 (21%) in optB88-vdW and 0.27 (30%) in RPBE. These are too few for a pass.", "A lower arrangement may exist. A fragment that is no step's reactant has seldom had such a start.", "Of 161 random states and tops on covered faces, a search twice as long from another seed found one lower by over 0.1 eV for 29 (18%), by 1.12 eV at most, and only a higher one for 25. It found one for 1 of the 2 that had none.", "In 14 random cases with no spin in the narrower cells, VASP's r²SCAN+rVV10 gave the saddles' heights over their two ends within 0.008 eV of this program's on average (1.0% of their mean size), and 0.04 eV at worst."], "search": "The learned potential PET-MAD relaxed 56 starts, and then 32 changes to the lowest. One more had DFT's state on the clean face, held while the spectators settled. Some were set aside, as it broke up (34 starts); it bonded to a spectator (11 starts). Another learned potential relaxed the lowest again. DFT relaxed 4 of the proposed structures.", "reaction": "2 CH4(g) + HI(g) → CH3CHI* + 2.5 H2(g)", "its_energy_eV": {"covered": {"rev-vdW-DF2": 1.3, "r²SCAN+rVV10": 1.33, "optB88-vdW": 1.22, "RPBE": 3.09, "range": "1.87 eV, 108% of their mean size (0.11 eV without RPBE)", "signs": "agree"}}, "in_rev-vdW-DF2": {"bonded": "C to 1 Rh; I to 1 Rh", "bonds_to_the_slab_Å": {"C5–Rh(s)": [2.02], "I7–Rh(s)": [2.63]}, "own_bonds_Å": {"C1–H2": 1.1, "C1–H3": 1.1, "C1–H4": 1.1, "C1–C5": 1.51, "C5–H6": 1.1, "C5–I7": 2.31}, "bader_charge_e": -0.06, "bader_charges_e": {"C1": 0.01, "H2": 0.0, "H3": 0.01, "H4": 0.02, "C5": -0.21, "H6": 0.04, "I7": 0.07}, "work_function_eV": {"the_layer_alone": 4.5, "with_it": 4.43}, "wavenumbers_cm-1": "66 78 110 141 197 208 262 353 448 905 933 989 1034 1199 1332 1399 1415 2904 2952 2979 3015", "to_the_nearest_spectators_Å": ["H6–I(l) 2.86", "I7–I(l) 3.76", "I7–I(l) 3.78"], "structure_Å": "C1 0.00 0.00 3.01; H2 -0.02 0.24 4.09; H3 1.04 -0.19 2.71; H4 -0.57 -0.94 2.87; C5 -0.67 1.07 2.19; H6 -1.67 1.31 2.58; I7 0.26 3.13 2.65; Rh(s) -0.71 1.05 0.17; Rh(s) 0.58 3.40 0.05; I(l) -3.62 -0.75 2.22; I(l) 3.41 5.13 2.17; I(l) 3.48 1.19 2.28"}, "notes": ["So that value says nothing of the layer's effect, and isn't given."], "run_times": ["a search for a fragment's layers with the learned potential PET-MAD (74 atoms): 710 s on 16 vCPUs (AMD EPYC).", "anneals by molecular dynamics, and relaxations with a learned potential, and not DFT (69 atoms): 116 s on one shared H100.", "relaxations with a learned potential, and not DFT, 2 runs (69 to 76 atoms): 1 s each on one shared H100.", "rev-vdW-DF2 relaxation of a slab in our DFT code, 8 runs (69 to 76 atoms): 35 to 233 s each on 16 vCPUs (AMD EPYC, Intel Xeon).", "rev-vdW-DF2 single point on a slab in our DFT code, with a search for lower electronic states, 4 runs (69 to 76 atoms): 20 to 567 s each on 16 vCPUs (AMD EPYC, Intel Xeon).", "a search for a fragment's poses with the learned potential PET-MAD (71 atoms): 460 s on 16 vCPUs (AMD EPYC).", "a search for a fragment's poses among spectators with the learned potential PET-MAD (76 atoms): 604 s on 16 vCPUs (Intel Xeon).", "a search for spectators' places around a held fragment with the learned potential PET-MAD (76 atoms): 84 s on 16 vCPUs (AMD EPYC).", "r²SCAN+rVV10 single point on a slab in our DFT code, with a search for lower electronic states, 2 runs (69 to 76 atoms): 225 to 334 s each on 16 vCPUs (Intel Xeon).", "optB88-vdW single point on a slab in our DFT code, with a search for lower electronic states, 2 runs (69 to 76 atoms): 69 to 76 s each on 16 vCPUs (Intel Xeon).", "RPBE single point on a slab in our DFT code, with a search for lower electronic states, 2 runs (69 to 76 atoms): 37 to 65 s each on 16 vCPUs (AMD EPYC).", "rev-vdW-DF2 force constants of an adsorbate by finite differences in our DFT code, 2 runs (76 atoms): 575 to 587 s each on 16 vCPUs (Intel Xeon)."]}